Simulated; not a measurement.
{"formula": "Zr3N4", "space_group": "I-43d", "property": "large polarons", "method": {"name": "r²SCAN, by Fröhlich's model and Feynman's solution of it, from the band masses, the Born charges and the vibrations at Γ", "program": "dft", "known_error": "In our tests on six simple semiconductors and halides, the electrons' coupling lay within 20% of the value that follows from measurements in five (listed by Devreese, arXiv:cond-mat/0004497) and was half of it in CuCl (whose measured phonon we took from memory), and holes, edges of d or f bands and compounds of Pb, Bi or Po weren't tested."}, "notes": ["Masses are in electron masses, at the polar phonons' energy from each band edge, and α is the Fröhlich coupling. The model leaves out short-range forces, which can trap a carrier whatever its α.", "The remaining notes are on the crystal's structure and ground state.", "The measured crystal that matches it was made under high pressure, and may be only metastable at normal pressure.", "A real form can lie above another if it is made at high pressure or temperature. DFT can also misrank two forms, as r²SCAN puts rutile above anatase, and hcp Co above bcc."], "caution": "Some of these results are doubtful; see the notes after them.", "values": {"electron_frohlich_coupling": 0.577, "electron_polaron_binding_meV": 44, "electron_polaron_mass_m_e": 0.46, "hole_frohlich_coupling": 0.768, "hole_polaron_binding_meV": 58, "hole_polaron_mass_m_e": 0.93, "mean_longitudinal_polar_phonon_meV": 75}, "structure": {"cell": {"a": 6.777}, "sites": [["Zr", "12a", 0.375, 0, 0.25], ["N", "16c", 0.0645, 0.0645, 0.0645]], "relaxed_in": "r²SCAN", "starting_structure": "a measured one from the Crystallography Open Database"}, "ground_state": {"method": "r²SCAN", "program": "dft", "energy_above_hull_meV_per_atom": 61, "magnetic_order": "none"}, "notes_on_the_results": {"notes": ["ε∞ is 11.25 and ε₀ is 44.1, and 1/ε∞ − 1/ε₀, as a mean over directions, is 0.0662. The longitudinal polar modes that screen most lie at about 79 meV.", "Electrons, at Γ: the conductivity mass is 0.42, and α uses ⟨√m⟩² = 0.42, over 2 bands. Summed over the polar modes, α is 0.58, and with a mean phonon of 75 meV the length √(ħ/2mω) is 11.0 Å. The polaron is bound by 43.7 meV, and its mass is 0.46.", "Holes, at Γ: the conductivity mass is 0.81, and α uses ⟨√m⟩² = 0.74, over 3 bands. Summed over the polar modes, α is 0.77, and with a mean phonon of 75 meV the length √(ħ/2mω) is 8.3 Å. The polaron is bound by 58.4 meV, and its mass is 0.93. By direction and band, the masses run from about 0.25 to 1.4 or more, so one mass stands for them only roughly.", "With so narrow a calculated gap, ε∞ and a light band's mass can be far off, and the polarons' values with them.", "The remaining notes are on the crystal's structure and ground state.", "The crystal lies 61 meV per atom above another structure of this formula, one from the Materials Project in space group Pnma.", "At its size, the gap in r²SCAN is typically 20 to 40% too narrow, by our tests, and can be under half the real one."]}, "run_times": {"this_property": ["r²SCAN DFPT Γ-point phonons, permittivity and Born charges with their ground state (14 atoms, 6×6×6 k-mesh, 6×6×6 k-mesh for the field's response in a reduced basis): 3.6 min on 16 vCPUs (AMD EPYC).", "r²SCAN single point with band energies (14 atoms, 4×4×4 k-mesh, bands at 49 k-points): 12 s on 4 vCPUs (AMD EPYC).", "Together these used 58 vCPU-minutes."]}}